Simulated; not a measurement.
{"formula": "Pd12Ag3Sb", "space_group": "P4/mmm", "property": "electric field gradients and quadrupole couplings", "method": {"name": "r²SCAN", "program": "our DFT code", "known_error": "In our tests on 74 crystals, none a known magnet or with a U, 83 quadrupole couplings lay typically 10% from the measured ones, but small ones can be far off, and in four salts with nearly degenerate d orbitals Fe's Mössbauer splittings were mostly 1.6 to 3 times too large."}, "notes": ["The gradients are for atoms at rest. Vzz is the tensor's principal value of largest size. A coupling is the size of eQVzz/h, for the isotope's tabulated quadrupole moment Q (Stone, IAEA, INDC(NDS)-0833, 2021). A site's number counts its element's sites in the structure's order.", "Spin–orbit coupling is left out, which can move the gradients at and beside Sb. In our tests it moved some heavy elements' by next to nothing, and Bi's in Bi₂Se₃ by over half."], "caution": "Some of these results are doubtful; see the notes after them.", "structure": {"cell": {"a": 4, "c": 15.633}, "sites": [["Pd", "1a", 0, 0, 0], ["Pd", "1b", 0, 0, 0.5], ["Pd", "2g", 0, 0, 0.2484], ["Pd", "4i", 0, 0.5, 0.124], ["Pd", "4i", 0, 0.5, 0.3752], ["Ag", "1c", 0.5, 0.5, 0], ["Ag", "2h", 0.5, 0.5, 0.2486], ["Sb", "1d", 0.5, 0.5, 0.5]], "relaxed_in": "r²SCAN", "starting_structure": "a calculated one from the Alexandria database"}, "values": {"sites": {"Pd1": {"Vzz_1e21_V_per_m2": 3.68, "asymmetry": 0.0, "isotope": "105Pd", "quadrupole_coupling_size_MHz": 58.7, "highest_NQR_line_MHz": 17.6}, "Pd2": {"Vzz_1e21_V_per_m2": -6.92, "asymmetry": 0.0, "isotope": "105Pd", "quadrupole_coupling_size_MHz": 110, "highest_NQR_line_MHz": 33.1}, "Pd3": {"Vzz_1e21_V_per_m2": 2.32, "asymmetry": 0.0, "isotope": "105Pd", "quadrupole_coupling_size_MHz": 37.0, "highest_NQR_line_MHz": 11.1}, "Pd4": {"Vzz_1e21_V_per_m2": 2.49, "asymmetry": 0.51, "isotope": "105Pd", "quadrupole_coupling_size_MHz": 39.7, "highest_NQR_line_MHz": 11.4}, "Pd5": {"Vzz_1e21_V_per_m2": -4.56, "asymmetry": 0.35, "isotope": "105Pd", "quadrupole_coupling_size_MHz": 72.7, "highest_NQR_line_MHz": 21.3}, "Ag1": {"Vzz_1e21_V_per_m2": -0.18, "asymmetry": 0.0}, "Ag2": {"Vzz_1e21_V_per_m2": 0.56, "asymmetry": 0.0}, "Sb": {"Vzz_1e21_V_per_m2": -3.55, "asymmetry": 0.0, "Vzz_axis": "along c", "isotope": "121Sb", "quadrupole_coupling_size_MHz": 46.6, "highest_NQR_line_MHz": 14.0}}}, "ground_state": {"method": "r²SCAN", "program": "our DFT code", "energy_above_hull_meV_per_atom": 27, "magnetic_order": "ferromagnetic", "kind_of_order_is_decided_in_this_method": false}, "notes_on_the_results": {"notes": ["The run for the nuclei lost most of the crystal's weak moments, so its values aren't those of the magnetic state.", "By Löwdin's projections, Sb's p orbital along the axis of Vzz holds 1.06 electrons, and the two across it 1.02 each on average. These counts move charge from anions to cations, so they compare only between sites with like neighbours, and to about 0.03 electron. In our tests an imbalance of under 0.2 electron followed the gradient poorly.", "The gradient at Pd1, Pd2, Pd3, Pd4 and Pd5 is what is left of large parts that cancel. In our repeats of gradients over 0.3 × 10²¹ V/m² that passed our other checks, our DFT code's and VASP's sizes differed by over a quarter at 3 of 36 sites of Pd and 12 of 55 of Pt.", "At Pd1, Pd2, Pd3, Pd4, Pd5, Ag1 and Ag2, a coarser mesh of k-points may change the gradient by up to a quarter, or by 0.04 × 10²¹ V/m² where it is small.", "The remaining notes are on the crystal's structure and ground state.", "The magnetic order is undecided, since the lowest states are too close to rank with confidence. DFT often gives a metal weak moments that the real one lacks, so this one's may not be real."]}, "run_times": {"this_property": ["Our DFT code, r²SCAN single point with electric field gradients, 2 runs (16 atoms, spin-polarised): 1.9 min (392 k-points) and 2.7 min (726 k-points) on 16 vCPUs (Intel Xeon).", "Our DFT code, r²SCAN single point (16 atoms, 864 k-points, spin-polarised): 4.0 min on 16 vCPUs (Intel Xeon).", "Together these used 2.3 vCPU-hours."]}}